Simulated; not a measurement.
{"formula": "Cu2CdGeSe4", "space_group": "I-42m", "property": "point defect", "of": {"defect": "F on Se's site"}, "method": {"name": "HSE06 supercell at one k-point, with the atoms held where r²SCAN left them after a search in PBEsol, and corrected for its size", "program": "VASP 6.6.1, with our DFT code for the band gap and the permittivities, and pydefect 0.10.1 for the correction", "known_error": "Twenty donors' levels were 0.13 eV from measured ones on average, but the eight deeper than 0.1 eV were 0.3 off and the worst 1.2."}, "notes": ["Charges from +1 to −1 were calculated, in a supercell of 48 atoms whose images lie 10.7 Å apart. There, at one mean-value k-point, away from Γ, VASP relaxed nine defect structures with PBEsol, and then, with r²SCAN, the best at each charge that the defect held. A relaxation stops, often at its first step in the second functional, once it is predicted to gain under 4 meV more in the first or 8 meV in the second, and that gain is counted. One that runs out of steps may have up to 50 meV left. The size correction (after Kumagai and Oba) uses a static permittivity of 13.2 to 13.5 by axis, from our DFT code's perturbation theory with r²SCAN. That functional gives this crystal a direct gap of only 0.16 eV, so the permittivity is a rough one, from a coarse k-mesh that avoids the points of high symmetry.", "A shallow level's depth isn't the hybrid's own, since the model takes its mass and permittivity from the study in r²SCAN.", "The remaining notes are on the crystal's structure and ground state.", "r²SCAN puts Cu's and Ag's filled d levels too high, so such a compound's gap is typically 0.6 to 1.1 eV too narrow, and can close."], "caution": "Some of these results are doubtful; see the notes after them.", "values": {"host_band_gap_eV": 0.85, "stable_charges": [1, 0], "transition_levels": [{"charges": "+1/0", "above_valence_band_eV": 0.85, "below_conduction_band_eV": 0.0, "kind": "shallow donor"}]}, "structure": {"cell": {"a": 5.773, "c": 11.081}, "sites": [["Cu", "4d", 0, 0.5, 0.25], ["Cd", "2a", 0, 0, 0], ["Ge", "2b", 0, 0, 0.5], ["Se", "8i", 0.2307, 0.2307, 0.3648]], "relaxed_in": "r²SCAN", "starting_structure": "a calculated one from the Materials Project"}, "ground_state": {"method": "r²SCAN", "program": "our DFT code", "energy_above_hull_meV_per_atom": 3, "magnetic_order": "none"}, "notes_on_the_results": {"notes": ["VASP then ran HSE06 on two of the defect's structures and on the perfect cell, with the atoms held. Those are the states that were stable in r²SCAN or might become so, and the hybrid hasn't tested any other charge. The valence-band top is the perfect cell's highest level, moved by r²SCAN's step from its k-point to the true top, and the gap of 0.8 eV is HSE06's by our DFT code.", "As the Fermi level rises through the gap, the defect's charge goes from +1 to 0. (+1/0) is shallow: no deeper state of its electron was found, and a hydrogen-like model with a calculated band mass of 0.083 free-electron masses binds it by under 0.01 eV. No negative state was found to be stable in the gap (though the crossing (+1/−1) lies only 0.10 eV inside the conduction band).", "Counting from the valence-band top, the study from r²SCAN's energies, in the same gap, has (+1/−1) at 0.78 eV.", "At a charge of +1, it has 1 Ge at 1.81 Å and 1 Cd at 2.70 Å, where Se had 2 Cu at 2.41 Å, 1 Ge at 2.41 Å and 1 Cd at 2.66 Å (of which 2 Cu are now 3.59 Å away), and lies 0.9 Å off the site.", "With so narrow a gap in r²SCAN the bands are far from parabolic, so the band mass is rough, and so is a shallow level's depth. Only the nearest neighbours are listed, so longer bonds may be left out.", "The remaining notes are on the crystal's structure and ground state.", "An estimate puts this formula's other structure higher. It rests on a stored DFT result in our DFT code's r²SCAN+rVV10, shifted by a fit to the scale of our DFT code's r²SCAN. Only the shift depends on a structure that a learned potential relaxed."]}, "run_times": {"this_property": ["Our DFT code, r²SCAN single point (8 atoms, 75 k-points): 8 s on 4 vCPUs (AMD EPYC).", "Our DFT code, HSE06 single point with band energies, 2 runs (8 atoms, 75 k-points): 41 s (bands at 1 k-point) and 57 s (bands at 3 k-points) on 16 vCPUs (AMD EPYC).", "Our DFT code, HSE06 single point (8 atoms, 75 k-points): 34 s on 16 vCPUs (AMD EPYC).", "Our DFT code, r²SCAN single point with band energies (8 atoms, 5×5×5 k-mesh, bands at 4 k-points): 15 s on 4 vCPUs (AMD EPYC).", "Our DFT code, r²SCAN DFPT permittivity and Born charges with their ground state (8 atoms, 75 k-points): 18 min on 4 vCPUs (AMD EPYC).", "Our DFT code, r²SCAN DFPT Γ-point phonons with their ground state (8 atoms, 75 k-points): 13 min on 16 vCPUs (AMD EPYC).", "pydefect, finite-size charge corrections, 13 runs: 2 to 5 s each on 4 vCPUs, summing to 32 s.", "Its runs, timed or not, include those on the perfect crystal, and the semilocal search for the defect's structures."]}}